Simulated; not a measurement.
{"formula": "V3Ni", "space_group": "Pm-3n", "property": "a calculation that gave no result", "of": {"calculation": "the Raman spectrum"}, "method": {"name": "the Raman spectrum, for the crystal as relaxed in r²SCAN", "program": "dft"}, "caution": "The crystal's structure or ground state is in some doubt; see the notes after the results.", "structure": {"cell": {"a": 4.641}, "sites": [["V", "6c", 0.25, 0, 0.5], ["Ni", "2a", 0, 0, 0]], "relaxed_in": "r²SCAN", "starting_structure": "a calculated one from the Materials Project"}, "ground_state": {"method": "r²SCAN", "program": "dft", "energy_above_hull_meV_per_atom": 0, "magnetic_order": "antiferromagnetic"}, "notes_on_the_results": {"notes": ["The electrons changed their state as the atoms were moved, so the forces give no frequencies.", "The remaining notes are on the crystal's structure and ground state.", "DFT often gives a metal weak moments that the real one lacks, so this one's may not be real."]}, "run_times": {"this_calculation": ["r²SCAN finite-difference Γ-point phonons with their ground state, stopped by an error (8 atoms, 864 k-points, spin-polarised): 6.3 min on 16 vCPUs (AMD EPYC)."]}}